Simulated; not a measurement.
{"material": "amorphous Si₅₃Mg₄₇ oxide", "nominal_atomic_percent": {"Mg": 18.58, "O": 60.47, "Si": 20.95}, "how_its_cells_were_made": "The learned potential PET-MAD-S 1.6 cooled 6 melts of about 100 atoms (starting temperature 3400 to 4000 K) at 75 to 88 K/ps, with its pressure corrected to DFT's, to 45% of their starting temperature, and then to 300 K in a few ps. VASP, in r²SCAN+rVV10 without spin, then relaxed each glass's atoms and volume at 0 K. Springs kept the hot anions from pairing. So fast a quench leaves more disorder than a real glass has, and the composition may really crystallise or unmix.", "cell": "Number 5 of 6. One cell's values scatter about the glass's.", "atoms_in_the_cell": {"Mg": 18, "O": 60, "Si": 21}, "structure": {"method": "A learned potential's quench, last relaxed in r²SCAN+rVV10 by our DFT code.", "cubic_cell_side_angstrom": 10.62, "positions_angstrom": {"Mg": [[5.99, 2.72, 9.2], [3.48, 7.94, 4.6], [9.04, 3.7, 9.61], [4.0, 7.51, 7.58], [5.48, 4.27, 4.35], [8.3, 4.62, 5.36], [0.19, 6.25, 3.36], [0.36, 2.55, 7.76], [7.66, 8.87, 9.79], [7.54, 5.98, 2.65], [6.2, 10.01, 4.72], [0.8, 3.88, 0.97], [7.45, 0.69, 1.34], [9.01, 8.88, 7.3], [9.36, 8.25, 4.69], [5.12, 6.51, 0.0], [3.14, 2.8, 10.06], [3.73, 2.04, 6.44]], "O": [[5.32, 0.99, 5.78], [6.84, 7.12, 9.54], [2.51, 8.93, 0.89], [0.87, 5.84, 7.49], [4.29, 3.13, 8.08], [3.37, 10.52, 9.64], [3.44, 5.52, 6.79], [7.18, 4.2, 9.1], [1.43, 5.2, 2.23], [9.47, 8.28, 9.06], [10.53, 8.85, 6.13], [2.59, 8.25, 6.35], [6.31, 0.16, 2.81], [4.09, 7.98, 9.5], [3.93, 3.58, 5.31], [3.74, 6.43, 1.42], [7.9, 10.11, 8.24], [1.44, 10.12, 7.78], [0.04, 8.68, 1.56], [3.79, 0.72, 2.18], [0.67, 6.5, 9.98], [5.03, 9.44, 0.89], [6.76, 5.99, 4.55], [6.33, 5.36, 1.23], [9.9, 6.19, 5.2], [1.74, 2.15, 6.34], [7.17, 1.22, 10.04], [2.75, 4.9, 9.2], [9.89, 3.95, 6.53], [5.17, 5.67, 8.63], [7.08, 2.88, 1.53], [6.84, 3.29, 5.39], [4.91, 3.31, 0.07], [8.11, 9.39, 1.02], [4.88, 3.64, 2.71], [7.66, 8.34, 5.72], [1.87, 1.83, 8.93], [0.43, 3.96, 9.42], [1.22, 0.3, 2.15], [0.76, 10.39, 10.26], [2.18, 2.54, 1.11], [10.29, 1.41, 4.92], [8.94, 7.36, 3.0], [2.02, 2.06, 3.75], [9.53, 3.5, 0.96], [9.18, 9.87, 3.66], [8.59, 4.38, 3.28], [4.62, 9.18, 3.66], [8.95, 5.72, 8.98], [7.27, 6.04, 7.03], [6.97, 1.84, 7.58], [9.02, 6.96, 0.65], [9.36, 1.87, 8.65], [1.8, 10.44, 5.18], [3.62, 5.81, 4.08], [8.82, 1.67, 2.78], [5.19, 7.63, 6.03], [1.89, 7.39, 3.38], [7.79, 0.8, 5.2], [1.44, 4.85, 5.16]], "Si": [[3.04, 4.88, 5.3], [3.76, 9.17, 10.51], [5.7, 3.84, 1.39], [9.12, 8.3, 1.65], [6.7, 1.81, 5.97], [7.19, 5.77, 8.69], [0.18, 5.22, 6.15], [6.66, 7.03, 5.83], [1.16, 5.32, 8.99], [4.89, 10.16, 2.4], [1.42, 9.35, 6.36], [9.06, 0.74, 4.12], [8.54, 3.2, 2.18], [2.36, 1.46, 2.28], [1.83, 0.26, 9.14], [2.7, 6.21, 2.57], [9.7, 6.9, 9.8], [4.0, 4.72, 8.12], [1.13, 9.73, 1.08], [7.98, 1.04, 8.64], [1.29, 1.36, 5.02]]}}, "density": {"method": "The volume that VASP's r²SCAN+rVV10 gave after the learned potential's quench.", "known_error": "It was 4% from the measured density (root mean square) in 45 oxide glasses and dense films.", "g_per_cm3": 2.75}, "thermal_conductivity": {"method": "Calculated by the harmonic theory of Allen and Feldman, in r²SCAN+rVV10 without spin, by our plane-wave PAW DFT code. That relaxed the cell's atoms again at its volume, to 0.003 eV/Å, and found its force constants by perturbation theory, at 500 eV and Γ. They were interpolated to 4×4×4 wavevectors, with the long-ranged forces of the Born charges. A mode's diffusivity sums its couplings to the others by the heat flux, and we gave that sum's delta function a Gaussian's standard deviation of 1.4 meV, which is four spacings of the lower half of the modes. The modes have Bose–Einstein statistics, and the structure is frozen at every temperature. Anharmonicity, the long free paths of sound waves, any electrons' heat and a film's interfaces are left out.", "known_error": "It usually reads low, and it failed its check on films. For about 55 bulk oxide glasses at room temperature, it gave a median 0.8 of the measured value, and 0.65 to 1.1 for eight in ten. About a quarter of those were measured as diffusivities, which we multiplied by our own heat capacities. For 19 oxide and nitride films the median was 0.8 too, but that range was 0.5 to 1.6, and it predicted the changes between one laboratory's films no better than assuming none. In–Zn and In–Ga–Zn oxides read 0.45 to 0.75, and no oxide of Hf or Zr could be checked. Other temperatures are nearly unchecked, and the cold values can be much lower still, as Si₃N₄'s was at 100 K.", "at_300_k_w_per_m_k": 1.09, "along_x_y_and_z_at_300_k_w_per_m_k": [1.12, 0.901, 1.23], "by_temperature_w_per_m_k": {"100 K": 0.508, "150 K": 0.738, "200 K": 0.897, "250 K": 1.01, "300 K": 1.09, "400 K": 1.19, "500 K": 1.25, "600 K": 1.29}}, "dielectric_response": {"method": "Perturbation theory in r²SCAN+rVV10 by our DFT code, on a shifted 2×2×2 mesh, with the ions' part from the harmonic modes at Γ. One soft mode can dominate that part in a cell.", "known_error": "These weren't themselves checked against measurements. In 356 oxide cells both constants were a median 2% above those of a method in VASP, whose static constant erred by about 25% against measured oxides. That one was 1.6 to 1.8 times too high for five of nine films with much La or Zr, and only 0.4 to 0.6 of the four highest measured constants, those of Nb₂O₅, SrTa₂O₆, LaLuO₃ and a bismuth borate.", "electronic_dielectric_constant": 2.54, "static_dielectric_constant": 7.15, "mean_born_charges_e": {"Mg": 2.04, "O": -1.7, "Si": 3.1}}, "run_times": ["r²SCAN+rVV10 relaxation, perturbation theory with a field and Allen–Feldman sums in our DFT code (99 atoms): 369 s on 16 vCPUs (AMD EPYC)."]}